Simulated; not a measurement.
{"formula": "Ag5S", "space_group": "Cmmm", "property": "orbital make-up of the electronic states", "method": {"name": "r²SCAN, with Löwdin's projections of the states", "program": "our DFT code", "known_error": "In our tests on 61 crystals, our DFT code and VASP agreed within 0.05 eV on a centre and 1 point on a share nine times in ten, but another choice of orbitals often changes a share by 10 to 60% of itself, and typically moves a centre by 0.1 eV, or by 0.3 for an early metal's d and 0.7 for a metal's p."}, "notes": ["Our DFT code projects the states on free atoms' orbitals, made orthogonal by Löwdin's method, and our own script averages over energy, so counts and shares are approximate.", "A shell's centre is the mean energy of the middle 80% of its filled states, over all its element's atoms, and its marks are the means around their 10% and 90% points. Its count includes its share of the bonds, so a formally empty shell has one too.", "Energies are from the Fermi level, and states are counted down to −12 eV, or −17 for S 3p. A shell may have gaps between its marks, so its centre is a mean and needn't be a level. Weight in a distant band can pull a mark far out, and the centre too.", "Densities of states are of both spins, and are converged to about 5%, except beside narrow peaks and in dips. Those at the Fermi level are averaged over about 0.1 eV, so beside a steep edge they take in its tail."], "caution": "Some of these results are doubtful; see the notes after them.", "values": {"filled_shells": {"Ag 4d": {"electrons_per_atom": 9.9, "centre_eV": -4.62, "lower_mark_eV": -6.0, "upper_mark_eV": -3.3}, "S 3p": {"electrons_per_atom": 4.9, "centre_eV": -3.63, "lower_mark_eV": -6.4, "upper_mark_eV": -1.1}}, "states_at_the_fermi_level_per_eV_per_atom": 0.2, "mean_states_per_eV_per_atom_in_ranges_from_the_fermi_level": {"−1.5 to 0 eV": 0.27, "−0.3 to 0 eV": 0.21, "0 to 0.3 eV": 0.19, "0 to 1.5 eV": 0.21}, "shares_at_the_fermi_level_percent": {"S 3p": 18, "Ag 4d": 11, "the rest": 70}, "states_at_the_fermi_level_per_eV_per_atom_of_its_element": {"Ag 4d": 0.027, "S 3p": 0.22}}, "structure": {"cell": {"a": 4.132, "b": 12.606, "c": 4.012}, "sites": [["Ag", "2a", 0, 0, 0], ["Ag", "4i", 0, 0.3305, 0], ["Ag", "4j", 0, 0.168, 0.5], ["S", "2c", 0.5, 0, 0.5]], "relaxed_in": "r²SCAN", "starting_structure": "a calculated one from the Alexandria database"}, "ground_state": {"method": "r²SCAN", "program": "our DFT code", "energy_above_hull_meV_per_atom": 77, "magnetic_order": "none"}, "notes_on_the_results": {"notes": ["Within 1.5 eV of the Fermi level the density of states, per eV and atom and averaged over about 0.1 eV, is highest (0.45) at −1.45 eV. Within 1.5 eV of the Fermi level it is lowest (0.18) at −0.75 eV.", "The rest of the states lies in shells that aren't named, such as most elements' outer s, or in no orbital, as between the atoms. At the Fermi level it is so large that the named shells are a poor description. Most metals' empty p shells aren't projected on, so their neighbours' counts and shares take in part of that weight."]}, "run_times": {"this_property": ["Our DFT code, r²SCAN single point with density of states (6 atoms, 9×9×9 k-mesh, 4,624-point k-mesh for the density of states): 16 s on 16 vCPUs (AMD EPYC)."]}}